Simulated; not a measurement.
{"title": "Co-reactant's ligand exchange, on θ-TaN(0001), with a full layer of NH in the places of the next N: first Ta(NtBu)(NEt₂)₃ binds at N–H and loses NEt₂ as HNEt₂; and in this step NH₃ replaces the grafted group's NEt₂ with NH₂, releasing HNEt₂, helped by one NH₃ from the gas, which passes the proton on", "sort": "co-reactant's ligand exchange", "process": "Steps of this sort occur in a co-reactant's half-cycle of atomic layer deposition. These molecules and this surface are one of many combinations that were calculated for comparison, and need not be a working process.", "equation": "N–Ta(NtBu)(NEt₂)₂* + NH₃ + NH₃ → N–Ta(NtBu)(NH₂)(NEt₂)* + HNEt₂ + NH₃", "notation": "A star marks what is bound to the surface. The atoms before a grafted atom count the surface's hydrogens that its ligands have taken, and it may be bonded to more. NtBu is tert-butylimido and NEt₂ is diethylamido. Energies from the gas include the helping molecule's own adsorption.", "surface": "θ-TaN(0001), with a full layer of NH in the places of the next N, carrying the product of N–H* + Ta(NtBu)(NEt₂)₃ → N–Ta(NtBu)(NEt₂)₂* + HNEt₂. Its Ta atom is bonded to one N of the face's own", "molecules": ["Ta(NtBu)(NEt₂)₃, (tert-butylimido)tris(diethylamido)tantalum (TBTDET)", "NH₃, ammonia", "HNEt₂, diethylamine"], "series": [{"series": "on several surfaces: first Ta(NtBu)(NEt₂)₃ binds at X–H and loses NEt₂ as HNEt₂; and in this step NH₃ replaces the grafted group's NEt₂ with NH₂, releasing HNEt₂, helped by one NH₃ from the gas, which passes the proton on", "what_changes": "the surface", "here": "θ-TaN(0001), with a full layer of NH in the places of the next N"}, {"series": "on θ-TaN(0001), with a full layer of NH in the places of the next N: first Ta(NtBu)(NEt₂)₃ binds at N–H and loses NEt₂ as HNEt₂; and in this step NH₃ replaces the grafted group's NEt₂ with NH₂, releasing HNEt₂, with or without a helper, whose own adsorption counts in energies from the gas", "what_changes": "the helping molecule", "here": "one NH₃ from the gas, which passes the proton on"}], "method": {"slab": "The slab was cut from the bulk crystal, with 7 atomic layers, and Ta outermost on both sides. The lowest 3 are held at the bulk's places. The cell has r²SCAN+rVV10's own lattice constants. θ-TaN has the structure of WC, and isn't the usual hexagonal phase, ε. Barrier films are mostly cubic or amorphous. The full, ordered layer is an idealised ending. For this record DFT relaxed all but the 36 held atoms of the slab's 152 (Ta₄₉C₁₂H₄₀N₅₁), in a periodic cell of 10.15 by 10.15 Å at 120° (0.89 nm²) that is 30 Å high.", "dft": "Plane-wave PAW DFT in our DFT code, with a cutoff of 510 eV (around which the plane waves fade out), a 3×3 mesh of k-points shifted from Γ by 0.5 and 0.5 of a step, Gaussian smearing of 0.2 eV and a dipole correction. Each gas is one molecule in a box, at the same cutoff. Structures were converged on r²SCAN+rVV10's own forces, to 0.03 eV/Å unless a doubt says otherwise, by our optimiser, in which a learned potential only chooses the next point. Each energy is then a single point with a search for lower electronic states, magnetic ones included. The values in rev-vdW-DF2 and RPBE are such single points on r²SCAN+rVV10's structures, and not those methods' own minima or saddles. RPBE has no dispersion term, so can put a state that dispersion binds, as it does a large adsorbed molecule, far too high.", "search": "Paths were searched with the potential PET-MAD (PET-MAD-S 1.6, learned from r²SCAN without spin), with D3(BJ) added. From 2 choices of reacting atoms it relaxed 264 poses with the bonds half made, tried to climb from 33 of them to saddles, and drove the bonds from 20 other starts, and found 51 paths, repeats included. A second learned potential made 139 further searches for saddles and relaxed 200 poses of the adsorbed gas. 6 of the lowest paths were then tried in DFT. The record gives one that runs downhill from the gas if there is one, and otherwise the lowest, preferring those without side reactions. Each saddle has a negative curvature in DFT, and was followed down on both sides. A lower path, or another reaction altogether, may exist. Any barrier between the gas and the path's start wasn't searched for in DFT.", "zero_point_terms": "They are harmonic, from the vibrations of 19 atoms at and around the reacting bonds, with all the others held. Each is for r²SCAN+rVV10's own states, and needn't suit a method whose value is between others. None is given for a value whose free molecule isn't wholly among those atoms.", "warnings": "The optimiser's points go through the program's interface for dynamics, which can warn of a trajectory's energy whenever the search jumps to an unrelated structure. A real change of electronic state at a given structure shows against its single point, and is then listed as a doubt."}, "known_errors": ["This sort of step missed our check against measurements. Against 4 measured apparent activation energies, of silanes with silica's OH and of water with Al–CH₃, with zero-point terms added, r²SCAN+rVV10 was off by 0.27 eV on average (31% of their mean size), and too low in 2. On the same structures the error was 0.26 eV (30%) in HSE06-D3(BJ), 0.28 eV (33%) in rev-vdW-DF2, 0.48 eV (56%) in RPBE. Of 5 differences over 0.3 eV between those cases, r²SCAN+rVV10 had the right sign in 3, and was off by 0.45 eV (55%) on average. One reference was measured in supercritical CO₂, and one is our slope through two measured rates. No barrier of a metal precursor, or on a nitride, was checked. As a rough test of energies, one molecule's ligand exchanges in r²SCAN+rVV10 released this share of a whole cycle's measured heat, which includes the film's condensation: 72% for Al₂O₃.", "In 97 random steps of this kind, searched with one potential, a second search with twice the tries found a path more than 0.1 eV lower, or one with no barrier, in 16, where barriers averaged 0.9 eV. Three slower ones hadn't ended, and neither search can find a mechanism that wasn't among its routes.", "On our structures, mostly of non-metals, VASP's single points repeated 133 of r²SCAN+rVV10's barriers to 0.008 eV on average (1% of their mean size), and 159 reaction energies to 0.012 eV (1%). A finer k-mesh moved such values by under 0.01 eV on average (under 1%), and by 0.17 eV at most.", "Energies are electronic ones, extrapolated to no smearing, with no zero-point, thermal or entropy terms and no spin–orbit coupling. They hold for this slab and coverage, and the slab's size wasn't varied for this case."], "doubts": ["Some of these results are doubtful; see the notes after them."], "reacting_bonds": {"site_and_mechanism": "at the grafted Ta, with NH₃ passing the proton on", "bonds_to_form": ["H154–N157", "H158–N125", "Ta108–N153"], "bonds_to_break": ["N157–H158", "N153–H154"], "bonds_free_to_break_or_stay": ["Ta108–N125"]}, "outcome": "One saddle was found on the path.", "values": [{"quantity": "barrier", "definition": "The energy of the saddle less that of the adsorbed complex. The path itself starts 0.48 eV above the latter, and no barrier between those two was calculated.", "eV": {"r²SCAN+rVV10": 1.42, "rev-vdW-DF2": 1.49, "RPBE": 2.61}, "agreement": "The slab's 2 methods with dispersion span 0.07 eV, or 5% of r²SCAN+rVV10's value.", "zero_point_term_to_add_eV": {"r²SCAN+rVV10": -0.03}}, {"quantity": "saddle's energy from the gas", "definition": "The energy of the saddle less that of the reactants apart. It's negative where the saddle lies below the gas's level.", "eV": {"r²SCAN+rVV10": 0.93, "rev-vdW-DF2": 1.11, "RPBE": 2.74}, "agreement": "The slab's 2 methods with dispersion agree on the sign, and span 0.18 eV, or 19% of r²SCAN+rVV10's value. RPBE, without dispersion, has the same sign as r²SCAN+rVV10.", "zero_point_term_to_add_eV": {"r²SCAN+rVV10": 0.07}}, {"quantity": "reverse barrier", "definition": "The energy of the saddle less that of the path's end.", "eV": {"r²SCAN+rVV10": 0.79, "rev-vdW-DF2": 0.74, "RPBE": 1.0}, "agreement": "The slab's 2 methods with dispersion span 0.05 eV, or 6% of r²SCAN+rVV10's value.", "zero_point_term_to_add_eV": {"r²SCAN+rVV10": -0.14}}, {"quantity": "largest rise", "definition": "Each method's own largest rise from one state to a later one, between the reactants and the products, among the states that it calculated. In r²SCAN+rVV10 it's from the adsorbed complex to the saddle.", "eV": {"r²SCAN+rVV10": 1.42, "rev-vdW-DF2": 1.49, "RPBE": 2.74}, "agreement": "The slab's 2 methods with dispersion span 0.07 eV, or 5% of r²SCAN+rVV10's value.", "zero_point_term_to_add_eV": {"r²SCAN+rVV10": -0.03}}, {"quantity": "adsorption energy", "definition": "The energy of the adsorbed complex less that of the reactants apart. It's negative where the gas binds, before it reacts. Only places near the reacting sites were searched.", "eV": {"r²SCAN+rVV10": -0.49, "rev-vdW-DF2": -0.38, "RPBE": 0.13}, "agreement": "The slab's 2 methods with dispersion agree on the sign, and span 0.11 eV, or 22% of r²SCAN+rVV10's value. RPBE, without dispersion, has the opposite sign to r²SCAN+rVV10.", "zero_point_term_to_add_eV": {"r²SCAN+rVV10": 0.1}}, {"quantity": "reaction energy", "definition": "The energy of the products apart less that of the reactants apart. It's negative where the step releases energy. The surface after was relaxed from this path's end, and may not be in its lowest form.", "eV": {"r²SCAN+rVV10": 0.02, "rev-vdW-DF2": 0.06, "RPBE": -1.05}, "agreement": "The slab's 2 methods with dispersion agree on the sign, and span 0.04 eV."}, {"quantity": "reaction energy before anything leaves", "definition": "The energy of the path's end less that of the reactants apart.", "eV": {"r²SCAN+rVV10": 0.14, "rev-vdW-DF2": 0.36, "RPBE": 1.74}, "agreement": "The slab's 2 methods with dispersion agree on the sign, and span 0.22 eV, or 157% of r²SCAN+rVV10's value. RPBE, without dispersion, has the same sign as r²SCAN+rVV10.", "zero_point_term_to_add_eV": {"r²SCAN+rVV10": 0.2}}, {"quantity": "desorption energy of what leaves", "definition": "The energy of the products apart less that of the path's end. It includes the surface's relaxation afterwards, and no barrier to it was searched for.", "eV": {"r²SCAN+rVV10": -0.12, "rev-vdW-DF2": -0.31, "RPBE": -2.79}, "agreement": "The slab's 2 methods with dispersion agree on the sign, and span 0.19 eV, or 158% of r²SCAN+rVV10's value. RPBE, without dispersion, has the same sign as r²SCAN+rVV10."}], "rate_constants": {"about": "log₁₀ of rates in s⁻¹ over one saddle at one site, by harmonic transition-state theory. Each takes its method's energies, and r²SCAN+rVV10's quantum vibrations of the atoms that the zero-point terms cover, with those under 50 cm⁻¹ raised to that. The spread is that of the methods with dispersion. It isn't the whole error, since tunnelling, other paths, anharmonic motion and the other atoms' entropy are left out. None is given where a barrier is too low for the theory, or from a molecule that the method binds by under 3kT. They haven't been checked against measurements, and aren't rates of growth or etching.", "tables": [{"of": "From the adsorbed complex over the saddle. The molecule can desorb instead, so this doesn't rank gases by how readily they react.", "rates": [{"celsius": 100, "log10_per_second": {"r²SCAN+rVV10": -9.5, "rev-vdW-DF2": -10.5, "RPBE": null}, "spread_in_decades": 1.0}, {"celsius": 200, "log10_per_second": {"r²SCAN+rVV10": -5.9, "rev-vdW-DF2": -6.6, "RPBE": null}, "spread_in_decades": 0.7}, {"celsius": 300, "log10_per_second": {"r²SCAN+rVV10": -3.5, "rev-vdW-DF2": -4.1, "RPBE": null}, "spread_in_decades": 0.6}, {"celsius": 400, "log10_per_second": {"r²SCAN+rVV10": -1.9, "rev-vdW-DF2": -2.4, "RPBE": null}, "spread_in_decades": 0.5}]}]}, "notes": ["A separate search over sites and conformers found no product of this equation alone that lies more than 0.05 eV below this path's.", "In rev-vdW-DF2 the atoms' moments differ much from r²SCAN+rVV10's in the surface before the step, the saddle, the path's end, the adsorbed complex and the surface after the step.", "In RPBE the atoms' moments differ much from r²SCAN+rVV10's in the surface before the step, the saddle, the path's end, the adsorbed complex and the surface after the step."], "states": {"about": "All of these are r²SCAN+rVV10's, unless a key names another method. An atom's number is its place in the cell, and a bonded neighbour is any atom within about 1.3 times the sum of the covalent radii, which at a saddle can be a mere contact. Energies count from the surface before the step, with any arriving gas far away. An imaginary wavenumber is from DFT's curvature along a direction that the optimiser's model gave, so its size is a lower limit. Stiff vibrations are the harmonic ones above 1300 cm⁻¹, of the atoms around the reacting bonds alone. Atoms' moments are Hirshfeld's. Where a molecule has no bound empty level, its LUMO is a state of its box. A d band's centre is taken from 10 eV below the Fermi level to 5 eV above. The dipole is the whole cell's, and is positive where its positive end is on top.", "in_order": [{"state": "the surface before the step", "is": "a minimum", "lengths_Å": {"Ta108–N125": 2.03}, "bonded_neighbours_Å": {"Ta108": "N113 1.79, N85 2.01, N140 2.02, N125 2.03", "N125": "C126 1.46, C124 1.47, Ta108 2.03"}, "bader_charges_e": {"Ta108": 2.53, "N125": -1.23}, "moments_muB": {"cell": 0.07, "Ta108": 0.0, "N125": 0.0}, "work_function_eV": 2.97, "d_band_centres_from_the_fermi_level_eV": {"Ta108": 0.46}, "dipole_e_Å": 1.12}, {"state": "the first arriving gas", "is": "a molecule of NH₃", "lengths_Å": {"N153–H154": 1.01}, "stiff_vibrations_per_cm": [1669, 1671, 3472, 3592, 3593], "bonded_neighbours_Å": {"N153": "H155 1.01, H154 1.01, H156 1.01", "H154": "N153 1.01"}, "bader_charges_e": {"N153": -1.05, "H154": 0.35}, "homo_lumo_gap_eV": {"r²SCAN+rVV10": 6.23}}, {"state": "the second arriving gas", "is": "a molecule of NH₃", "lengths_Å": {"N157–H158": 1.01}, "stiff_vibrations_per_cm": [1669, 1671, 3472, 3592, 3593], "bonded_neighbours_Å": {"N157": "H159 1.01, H158 1.01, H160 1.01", "H158": "N157 1.01"}, "bader_charges_e": {"N157": -1.05, "H158": 0.35}, "homo_lumo_gap_eV": {"r²SCAN+rVV10": 6.23}}, {"state": "the adsorbed complex", "is": "a minimum off the path, the lowest that was found with the gas whole, which may lie at another site", "energy_eV": -0.49, "lengths_Å": {"H154–N157": 3.72, "N157–H158": 1.02, "N153–H154": 1.02, "N153–H122": 2.59, "N153–H147": 2.62}, "bonded_neighbours_Å": {"H122": "C112 1.09", "H147": "C139 1.09", "N153": "H155 1.01, H156 1.01, H154 1.02", "H154": "N153 1.02", "N157": "H159 1.01, H160 1.01, H158 1.02", "H158": "N157 1.02"}, "bader_charges_e": {"H122": -0.01, "H147": -0.01, "N153": -1.07, "H154": 0.37, "N157": -1.08, "H158": 0.39, "sum over the atoms from the gas": 0.0}, "moments_muB": {"cell": 0.5, "H122": 0.0, "H147": 0.0, "N153": 0.0, "H154": 0.0, "N157": 0.0, "H158": 0.0}, "work_function_eV": 2.69, "dipole_e_Å": 1.26}, {"state": "the path's start", "is": "a minimum", "energy_eV": 0.0, "lengths_Å": {"H154–N157": 2.84, "H158–N125": 2.47, "Ta108–N153": 2.36, "N157–H158": 1.02, "N153–H154": 1.02, "Ta108–N125": 2.15}}, {"state": "the saddle", "is": "a saddle", "energy_eV": 0.93, "lengths_Å": {"H154–N157": 1.15, "H158–N125": 1.51, "Ta108–N153": 2.21, "N157–H158": 1.16, "N153–H154": 1.52, "Ta108–N125": 2.28}, "angles_deg": {"H158–N157–H154": 89, "N153–H154–N157": 152, "N157–H158–N125": 158, "Ta108–N125–H158": 87, "H154–N153–Ta108": 94, "N125–Ta108–N153": 72}, "imaginary_wavenumber_per_cm": 787, "bonded_neighbours_Å": {"Ta108": "N113 1.84, N85 1.99, N140 2.12, N153 2.21, N125 2.28", "N125": "C124 1.47, C126 1.49, Ta108 2.28", "N153": "H156 1.01, H155 1.01, Ta108 2.21", "H154": "N157 1.15", "N157": "H159 1.01, H160 1.01, H154 1.15, H158 1.16", "H158": "N157 1.16"}, "bader_charges_e": {"Ta108": 2.57, "N125": -1.18, "N153": -1.27, "H154": 0.51, "N157": -1.18, "H158": 0.49}, "moments_muB": {"cell": -0.53, "Ta108": 0.0, "N125": 0.0, "N153": 0.0, "H154": 0.0, "N157": 0.0, "H158": 0.0}, "work_function_eV": 2.4, "dipole_e_Å": 1.4}, {"state": "the path's end", "is": "a minimum", "energy_eV": 0.14, "lengths_Å": {"H154–N157": 1.02, "H158–N125": 1.03, "Ta108–N153": 2.1, "N157–H158": 2.17, "N153–H154": 2.32, "Ta108–N125": 2.51}, "bonded_neighbours_Å": {"Ta108": "N113 1.84, N85 1.99, N140 2.07, N153 2.10, N125 2.51", "N125": "H158 1.03, C124 1.48, C126 1.50, Ta108 2.51", "N153": "H155 1.01, H156 1.01, Ta108 2.10", "H154": "N157 1.02", "N157": "H160 1.01, H159 1.01, H154 1.02", "H158": "N125 1.03"}, "bader_charges_e": {"Ta108": 2.57, "N125": -1.09, "N153": -1.31, "H154": 0.39, "N157": -1.1, "H158": 0.41}, "moments_muB": {"cell": -0.53, "Ta108": 0.0, "N125": 0.0, "N153": 0.0, "H154": 0.0, "N157": 0.0, "H158": 0.0}, "work_function_eV": 2.65, "dipole_e_Å": 1.27}, {"state": "the surface after the step", "is": "a minimum", "lengths_Å": {"Ta108–N153": 2.01}, "stiff_vibrations_per_cm": [1525, 3498, 3606], "bonded_neighbours_Å": {"Ta108": "N113 1.80, N85 1.98, N153 2.01, N140 2.01", "N153": "H156 1.01, H155 1.01, Ta108 2.01"}, "bader_charges_e": {"Ta108": 2.55, "N153": -1.32}, "moments_muB": {"cell": -0.02, "Ta108": 0.01, "N153": 0.0}, "work_function_eV": 3.23, "cell's_moment_by_method_muB": {"r²SCAN+rVV10": 0.0, "rev-vdW-DF2": 0.0, "RPBE": 0.0}, "dipole_e_Å": 0.99}, {"state": "the first leaving gas", "is": "a molecule of C₄H₁₁N", "lengths_Å": {"H158–N125": 1.02}, "bonded_neighbours_Å": {"N125": "H158 1.02, C126 1.45, C124 1.46", "H158": "N125 1.02"}, "bader_charges_e": {"N125": -1.04, "H158": 0.33}, "homo_lumo_gap_eV": {"r²SCAN+rVV10": 5.15}}, {"state": "the second leaving gas", "is": "a molecule of NH₃", "lengths_Å": {"H154–N157": 1.01}, "stiff_vibrations_per_cm": [1670, 1671, 3472, 3593, 3594], "bonded_neighbours_Å": {"H154": "N157 1.01", "N157": "H160 1.01, H154 1.01, H159 1.01"}, "bader_charges_e": {"H154": 0.35, "N157": -1.05}, "homo_lumo_gap_eV": {"r²SCAN+rVV10": 6.23}}]}, "structures": {"about": "Positions in Å of the reacting groups and the atoms that hold them, with the vacuum along +z. The slab is periodic in its plane, so two bonded atoms may be printed a cell apart. The minima and saddles are r²SCAN+rVV10's.", "the path's start": "N85 -1.68 5.88 16.03; Ta108 -1.72 5.88 18.04; N113 -0.64 7.25 18.58; C123 -3.79 8.78 20.38; C124 -3.48 8.30 18.96; N125 -3.49 6.84 18.76; C126 -4.89 6.39 18.91; C127 -5.34 5.87 20.28; H128 -3.16 8.28 21.11; H129 -4.83 8.61 20.65; H130 -3.61 9.85 20.45; H131 -2.52 8.67 18.66; H132 -4.22 8.76 18.28; H133 -5.14 5.64 18.14; H134 -5.55 7.23 18.64; H135 -4.86 4.93 20.56; H136 -6.42 5.72 20.28; H137 -5.11 6.59 21.07; N140 -0.38 4.37 18.69; N153 -3.13 4.09 18.65; H154 -2.86 3.74 19.56; H155 -4.11 4.35 18.73; H156 -3.08 3.35 17.96; N157 -2.60 5.47 21.80; H158 -2.72 6.08 20.98; H159 -3.28 5.79 22.48; H160 -1.68 5.67 22.17", "the saddle": "N85 -1.68 5.87 16.02; Ta108 -1.75 5.89 18.01; N113 -0.69 7.28 18.60; C123 -3.79 8.99 20.38; C124 -3.51 8.45 18.99; N125 -3.55 6.98 18.90; C126 -4.97 6.56 18.89; C127 -5.58 6.08 20.22; H128 -3.12 8.55 21.13; H129 -4.82 8.80 20.69; H130 -3.65 10.07 20.41; H131 -2.53 8.78 18.65; H132 -4.24 8.88 18.29; H133 -5.14 5.78 18.13; H134 -5.58 7.40 18.54; H135 -5.23 5.10 20.52; H136 -6.67 6.02 20.12; H137 -5.37 6.79 21.03; N140 -0.36 4.43 18.66; N153 -3.08 4.37 18.90; H154 -2.89 4.89 20.33; H155 -4.08 4.48 18.77; H156 -2.90 3.39 18.76; N157 -2.75 5.75 21.08; H158 -3.09 6.50 20.25; H159 -3.34 5.72 21.90; H160 -1.78 5.87 21.33", "the path's end": "N85 -1.68 5.86 16.01; Ta108 -1.72 5.88 18.01; N113 -0.74 7.32 18.61; C123 -3.94 9.14 20.36; C124 -3.64 8.57 18.98; N125 -3.69 7.09 18.97; C126 -5.12 6.63 18.94; C127 -5.68 6.18 20.29; H128 -3.34 8.63 21.12; H129 -4.99 9.01 20.62; H130 -3.72 10.20 20.40; H131 -2.65 8.86 18.65; H132 -4.35 8.93 18.24; H133 -5.23 5.84 18.19; H134 -5.72 7.46 18.57; H135 -5.25 5.23 20.61; H136 -6.76 6.04 20.21; H137 -5.49 6.91 21.06; N140 -0.30 4.48 18.58; N153 -3.05 4.52 18.90; H154 -2.91 5.21 21.10; H155 -4.05 4.65 18.97; H156 -2.88 3.54 19.07; N157 -2.88 5.93 21.82; H158 -3.33 6.80 19.89; H159 -3.55 5.67 22.54; H160 -1.96 5.88 22.25"}, "notes_on_the_results": {"doubts": ["The path's start lies 0.48 eV above the adsorbed complex. No path up to it was converged, so a higher saddle may lie there. Or a much easier way may start from that complex.", "The products apart lie below the path's end, so the surface or the molecule has rearranged, and the desorption energy is no plain binding energy.", "The single point of the surface before the step has a force of 0.08 eV/Å, where the run that made its structure had 0.01.", "The program warned of the electronic state or energy of the surface before the step (changed order, unconfirmed state).", "The program warned of the electronic state or energy of the path's start (unconfirmed state).", "The program warned of the electronic state or energy of the saddle (unconfirmed state).", "The program warned of the electronic state or energy of the path's end (unconfirmed state).", "The program warned of the electronic state or energy of the adsorbed complex (unconfirmed state)."]}, "run_times": ["search for the lowest product with the learned potential PET-MAD and D3(BJ), 2 runs (160 to 168 atoms): 680 to 1,272 s each on 16 vCPUs (AMD EPYC, Intel Xeon).", "first guesses at the step's saddles with the learned potential PET-MAD and D3(BJ), 2 runs (160 to 168 atoms): 547 to 719 s each on 16 vCPUs (AMD EPYC, Intel Xeon).", "relaxations with a learned potential, and not DFT, 3 runs (140 to 160 atoms): 52 to 71 s each on one shared H100.", "checks of the proposed structures with the learned potential PET-MAD and D3(BJ), 3 runs (160 to 168 atoms): 105 to 445 s each on 8 vCPUs (AMD EPYC).", "r²SCAN+rVV10 relaxation in our DFT code, with the learned potential PET-MAD choosing the steps (108 atoms): 159 s on 16 vCPUs (AMD EPYC).", "r²SCAN+rVV10 single point in our DFT code, with a search for lower electronic states (108 atoms): 7,406 s on 16 vCPUs (AMD EPYC).", "r²SCAN+rVV10 relaxation of a molecule in our DFT code, with the learned potential PET-MAD choosing the steps (60 atoms): 490 s on 16 vCPUs (AMD EPYC).", "r²SCAN+rVV10 single point of a molecule in our DFT code, with a search for lower electronic states (60 atoms): 112 s on 16 vCPUs (AMD EPYC).", "r²SCAN+rVV10 relaxation in our DFT code, with the learned potential PET-MAD choosing the steps, 14 runs (140 to 160 atoms): 3,169 to 12,730 s each on 32 vCPUs (AMD EPYC, Intel Xeon).", "r²SCAN+rVV10 single point in our DFT code, with a search for lower electronic states, 17 runs (140 to 160 atoms): 2,860 to 9,428 s each on 32 vCPUs (AMD EPYC, Intel Xeon).", "search for the step's paths with the learned potential PET-MAD and D3(BJ) (160 atoms): 11,328 s on 16 vCPUs (AMD EPYC).", "searches for saddles and their ends with a learned potential, and not DFT, 3 runs (160 atoms): 33 to 298 s each on one shared H100.", "turning groups about their bonds, with no energies: 8 s on 4 vCPUs (Intel Xeon).", "r²SCAN+rVV10 relaxation of a molecule in our DFT code, with the learned potential PET-MAD choosing the steps, 4 runs (4 to 16 atoms): 14 to 43 s each on 8 vCPUs (AMD EPYC, Intel Xeon).", "r²SCAN+rVV10 single point of a molecule in our DFT code, with a search for lower electronic states, 4 runs (4 to 16 atoms): 14 to 43 s each on 8 vCPUs (AMD EPYC, Intel Xeon).", "r²SCAN+rVV10 search for saddles and their ends in our DFT code, with the learned potential PET-MAD choosing the steps (160 atoms): 48,808 s on 32 vCPUs (AMD EPYC).", "rev-vdW-DF2 single point of a molecule in our DFT code, with a search for lower electronic states, 3 runs (4 to 16 atoms): 10 to 25 s each on 8 vCPUs (AMD EPYC, AMD EPYC 9755).", "RPBE single point of a molecule in our DFT code, with a search for lower electronic states, 3 runs (4 to 16 atoms): 6 to 12 s each on 8 vCPUs (AMD EPYC, AMD EPYC 9755).", "rev-vdW-DF2 single point in our DFT code, with a search for lower electronic states (152 atoms): 327 s on 32 vCPUs (AMD EPYC).", "RPBE single point in our DFT code, with a search for lower electronic states (152 atoms): 1,299 s on 32 vCPUs (Intel Xeon).", "rev-vdW-DF2 single points on 4 structures in our DFT code, with a search for lower electronic states (160 atoms): 3,683 s on 32 vCPUs (Intel Xeon).", "RPBE single points on 4 structures in our DFT code, with a search for lower electronic states (160 atoms): 3,444 s on 32 vCPUs (AMD EPYC 9755).", "r²SCAN+rVV10 force constants by finite differences in our DFT code, 5 runs (140 to 160 atoms): 4,873 to 13,811 s each on 32 vCPUs (AMD EPYC, Intel Xeon).", "r²SCAN+rVV10 force constants by finite differences in our DFT code, 3 runs (4 to 16 atoms): 41 to 361 s each on 8 vCPUs (AMD EPYC, AMD EPYC 9755)."]}